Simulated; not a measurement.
{"formula": "Mo2Ni3Pt3", "space_group": "Immm", "property": "relaxed structure and formation energy", "method": {"name": "r²SCAN", "program": "dft", "known_error": "On magnetic metals in our tests, it missed measured formation enthalpies by 0.08 eV per atom and volumes by 2% on average. Its competing phases and elements may have used any of our builds. Put on one zero, their energies agreed within 0.13 meV per atom in nine of ten, but about one magnetic run in fifty ended in another state."}, "notes": ["A learned potential took the relaxation's first steps, and DFT finished it. No distortion of lower symmetry was looked for, except any that an order of spins or orbitals brings, so the crystal may be unstable against one.", "The values with spin–orbit coupling rest on a further run, with no atom moved and the spins started along c. All the others leave it out.", "The hull is built from a list of measured and predicted phases of these elements, in the same method. Most of those were relaxed by a learned potential and then loosely by DFT, which in a few left the potential's cell as it was.", "In our tests the cohesive energies of 22 transition metals missed by 0.4 eV per atom on average, and a compound carries its elements' errors in proportion.", "The states at the Fermi level are averaged over about 0.1 eV.", "A label such as Ni1 counts that element's sites, in the structure's order.", "The formation energy is relative to bcc Mo, ferromagnetic fcc Ni and fcc Pt.", "Our list of phases has no other structure of this formula, so none was compared.", "r²SCAN can give a metal moments that are too large, or that the real one lacks, and can choose the wrong order."], "caution": "Some of these results are doubtful; see the notes after them.", "values": {"formation_energy_eV_per_atom": -0.155, "energy_above_hull_meV_per_atom": 86, "cohesive_energy_eV_per_atom": 5.44, "band_gap_eV": 0.0, "states_at_fermi_level_per_eV_per_atom": 0.8, "unenhanced_sommerfeld_coefficient_mJ_per_K2_per_mol_of_atoms": 1.88, "density_g_per_cm3": 14.56, "volume_Å3_per_atom": 13.59, "magnetic_order": "ferrimagnetic", "kind_of_order_is_decided_in_this_method": false, "net_moment_μB_per_formula_unit": 1.08, "formation_energy_with_spin_orbit_eV_per_atom": -0.152, "band_gap_with_spin_orbit_eV": 0.0, "states_at_fermi_level_with_spin_orbit_per_eV_per_atom": 0.8, "dimensions_of_bonding": 3, "is_polar": false, "nearest_neighbours_Å": {"Mo–Mo": 2.64, "Ni–Pt": 2.64}, "neighbours": {"Mo": "4 Mo at 2.64 Å, 4 Ni (2 at 2.69 and 2 at 2.71 Å) and 4 Pt (2 at 2.69 and 2 at 2.74 Å) [cuboctahedron]", "Ni1": "8 Pt (4 at 2.64 and 4 at 2.67 Å) and 4 Ni at 2.73 Å [cuboctahedron]", "Ni2": "6 Pt (4 at 2.64 and 2 at 2.68 Å), 4 Mo (2 at 2.69 and 2 at 2.71 Å) and 2 Ni at 2.73 Å [cuboctahedron]", "Pt1": "8 Ni (4 at 2.64 and 4 at 2.68 Å) and 4 Pt at 2.71 Å [cuboctahedron]", "Pt2": "6 Ni (4 at 2.64 and 2 at 2.67 Å), 4 Mo (2 at 2.69 and 2 at 2.74 Å) and 2 Pt at 2.71 Å [cuboctahedron]"}, "lowest_mixture_of_other_formulas": [{"formula": "MoNi2Pt", "space_group": "Pnma", "share_of_atoms": 0.5, "formation_energy_eV_per_atom": -0.192, "structure_is_by_analogy": true}, {"formula": "MoPt2", "space_group": "Immm", "share_of_atoms": 0.375, "formation_energy_eV_per_atom": -0.387, "structure_is_from": "the Materials Project"}, {"formula": "Ni", "share_of_atoms": 0.125}], "energy_above_that_mixture_meV_per_atom": 86}, "structure": {"cell": {"a": 3.665, "b": 3.788, "c": 15.659}, "sites": [["Mo", "4i", 0, 0, 0.2493], ["Ni", "2a", 0, 0, 0], ["Ni", "4j", 0.5, 0, 0.3747], ["Pt", "2c", 0.5, 0.5, 0], ["Pt", "4j", 0.5, 0, 0.1238]], "relaxed_in": "r²SCAN", "before_relaxation": {"source": "a calculated one from the Alexandria database", "space_group": "Immm", "cell": {"a": 3.716, "b": 3.814, "c": 15.722}, "sites": [["Mo", "4i", 0, 0, 0.2494], ["Ni", "2a", 0, 0, 0], ["Ni", "4j", 0.5, 0, 0.3742], ["Pt", "2c", 0.5, 0.5, 0], ["Pt", "4j", 0.5, 0, 0.1243]]}}, "notes_on_the_results": {"notes": ["The magnetic order is undecided, since the lowest states are too close to rank with confidence."]}, "run_times": {"relaxation_and_ground_state": ["The learned potential PET-OMat, first guess at the structure, which DFT may not use (8 atoms): 9 s on 4 vCPUs (AMD EPYC).", "r²SCAN single point, 8 runs (8 atoms): from 12 s (320 k-points, light settings) to 47 s (320 k-points, spin-polarised, light settings) on 4 vCPUs (Intel Xeon), summing to 3.2 min.", "r²SCAN single point, 9 runs (spin-polarised): from 10 s (16 atoms, 200 k-points, light settings) to 55 s (16 atoms, 400 k-points) on 16 vCPUs, summing to 4.3 min.", "r²SCAN relaxation, 3 runs (spin-polarised): from 15 s (8 atoms, 384 k-points, 5 steps) to 81 s (16 atoms, 200 k-points, 5 steps) on 16 vCPUs, summing to 2.0 min.", "r²SCAN single point, 3 runs (16 atoms, 200 k-points, spin-polarised, light settings): 30 to 42 s each on 16 vCPUs, summing to 1.7 min.", "r²SCAN single point with band energies (16 atoms, 400 k-points, bands at 282 k-points, spin-polarised): 60 s on 16 vCPUs (AMD EPYC).", "r²SCAN single point with density of states (16 atoms, 96 k-points, 768-point k-mesh for the density of states, spin-polarised): 23 s on 16 vCPUs (AMD EPYC).", "r²SCAN+SOC single point with density of states (16 atoms, 96 k-points, 768-point k-mesh for the density of states): 4.9 min on 16 vCPUs (Intel Xeon).", "Together these used 4.1 vCPU-hours."]}}